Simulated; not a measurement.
{"formula": "LiScO2", "space_group": "I4_1/amd", "property": "point defect", "of": {"defect": "Zr on Sc's site"}, "method": {"name": "HSE06 supercell at one k-point, with the atoms held where r²SCAN left them after a search in PBEsol, and corrected for its size", "program": "VASP 6.6.1, with our DFT code for the band gap and the permittivities, and pydefect 0.10.1 for the correction"}, "notes": ["Charges from +1 to −3 were calculated, in a supercell of 96 atoms whose images lie 10.0 Å apart. There, at one mean-value k-point, away from Γ, VASP relaxed 21 defect structures with PBEsol, and then, with r²SCAN, the best at each charge that the defect held. A relaxation stops, often at its first step in the second functional, once it is predicted to gain under 4 meV more in the first or 8 meV in the second, and that gain is counted. One that runs out of steps may have up to 50 meV left. The size correction (after Kumagai and Oba) uses a static permittivity of 17 to 35 by axis.", "VASP then ran HSE06 on five of the defect's structures and on the perfect cell, with the atoms held. Those are the states that were stable in r²SCAN or might become so, with any other spin that lay lowest in PBEsol but that neither of the two could hold, and the hybrid hasn't tested any other charge. The valence-band top is the perfect cell's highest level, moved by r²SCAN's step from its k-point to the true top, and the gap of 5.8 eV is HSE06's by our DFT code.", "Where Zr has a partly filled d or f shell, its levels are less sure, since its structures and spins come from semilocal functionals, and a hybrid too can misplace such a shell.", "Each charge's spin was chosen at a k-point that splits degenerate levels, and in PBEsol unless another came close there, so a higher one may be the true one. Only the nearest neighbours are listed, so longer bonds may be left out.", "The remaining notes are on the crystal's structure and ground state.", "The gap in r²SCAN is typically 20 to 30% too narrow, by our tests."], "caution": "Some of these results are doubtful; see the notes after them.", "values": {"host_band_gap_eV": 5.75, "stable_charges": null, "transition_levels": [{"charges": "+1/0", "above_valence_band_eV": null, "below_conduction_band_eV": null}, {"charges": "0/-1", "above_valence_band_eV": null, "below_conduction_band_eV": null}]}, "structure": {"origin_choice": 2, "cell": {"a": 4.18, "c": 9.277}, "sites": [["Li", "4a", 0, 0.75, 0.125], ["Sc", "4b", 0, 0.25, 0.375], ["O", "8e", 0, 0.25, 0.1461]], "relaxed_in": "r²SCAN", "starting_structure": "a calculated one from the Materials Project"}, "ground_state": {"method": "r²SCAN", "program": "our DFT code", "energy_above_hull_meV_per_atom": 0, "magnetic_order": "none"}, "notes_on_the_results": {"notes": ["As the Fermi level rises through the gap, the defect's charge seems to go from +1 to 0, then −1. (+1/0) isn't settled: at a charge of 0, the study in r²SCAN, with self-interaction taken out, traps its electron, and the hybrid binds it less than that study does, and by under 0.6 eV if at all, on a structure from that study. Whatever that state's energy, the charges +1 and −1 cross 5.54 eV above the valence-band top and 0.22 eV below the conduction-band bottom, so the donor level is at least that deep. (0/−1) isn't settled: at a charge of 0, the study in r²SCAN, with self-interaction taken out, traps its electron, and the hybrid binds it less than that study does, and by under 0.6 eV if at all, on a structure from that study. The charge of −1 may not be stable at all, since the state at a charge of 0 may lie lower.", "Counting from the valence-band top, the study from r²SCAN's energies, in the same gap, has (+1/0) at 5.11 eV; (0/−1) unsettled at 5.49 eV; (−1/−2) at 5.65 eV. That study's energy at a charge of 0 isn't plain r²SCAN's, whose self-interaction tends to spread a carrier. The trapped electron's energy is taken from its orbital, as calculated in the same structure without that carrier.", "At a charge of +1, it has 6 O at 2.08 to 2.12 Å, where Sc had 6 O at 2.11 Å. At a charge of −1, it has 6 O at 2.10 to 2.25 Å, where Sc had 6 O at 2.11 Å.", "With self-interaction taken out, the study in r²SCAN traps an electron 0.65 eV from the conduction-band bottom, at a charge of 0. Methods can differ by half an eV or more on such a carrier, even on one structure.", "These further numbers aren't settled. A state at a charge of 0 isn't counted, since a carrier is bound less than in r²SCAN with its self-interaction taken out. If it is counted, then by HSE06's own states, at +1, 0, −1 and −2, (+1/0) lies 0.30 eV below the conduction-band bottom, and (0/−1) lies 0.14 eV below the conduction-band bottom.", "HSE06 often makes so wide a gap too narrow, by a few tenths of an eV or, in the widest, by over 2 eV, so levels may lie further from one edge or both than is given, and one just inside the true gap may be missed.", "The remaining notes are on the crystal's structure and ground state.", "Learned potentials relaxed some other structures of this formula and put them higher, and DFT didn't calculate them, so one may still be lower."], "on_the_method": {"known_error": "Twenty donors' levels were 0.13 eV from measured ones on average, but the eight deeper than 0.1 eV were 0.3 off and the worst 1.2."}}, "run_times": {"this_property": ["Our DFT code, r²SCAN single point (8 atoms, 128 k-points): 4 s on 4 vCPUs (Intel Xeon 6975P-C).", "Our DFT code, HSE06 single point with band energies (8 atoms, 75 k-points, bands at 2 k-points): 14 s on 16 vCPUs (Intel Xeon).", "Our DFT code, r²SCAN single point with band energies (8 atoms, 245 k-points, bands at 4 k-points): 10 s on 4 vCPUs (Intel Xeon).", "Our DFT code, r²SCAN DFPT Γ-point phonons, permittivity and Born charges with their ground state (8 atoms, 128 k-points, further k-points of its own for the field's response): 22 s on 4 vCPUs (AMD EPYC).", "pydefect, finite-size charge corrections, 29 runs: 1 to 8 s each on 4 vCPUs, summing to 97 s.", "Its runs, timed or not, include those on the perfect crystal, and the semilocal search for the defect's structures."]}}